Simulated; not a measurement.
{"formula": "NiRh2Pt6", "space_group": "C2/m", "property": "relaxed structure and formation energy", "method": {"name": "r²SCAN", "program": "dft", "known_error": "On magnetic metals in our tests, it missed measured formation enthalpies by 0.08 eV per atom and volumes by 2% on average. Its competing phases and elements may have used any of our builds. Put on one zero, their energies agreed within 0.13 meV per atom in nine of ten, but about one magnetic run in fifty ended in another state."}, "notes": ["A learned potential took the relaxation's first steps, and DFT finished it. No distortion of lower symmetry was looked for, except any that an order of spins or orbitals brings, so the crystal may be unstable against one.", "The values with spin–orbit coupling rest on a further run, with no atom moved and the spins started along c. All the others leave it out.", "The hull is built from a list of measured and predicted phases of these elements, in the same method. Most of those were relaxed by a learned potential and then loosely by DFT, which in a few left the potential's cell as it was.", "In our tests the cohesive energies of 22 transition metals missed by 0.4 eV per atom on average, and a compound carries its elements' errors in proportion.", "The states at the Fermi level are averaged over about 0.1 eV.", "A label such as Pt1 counts that element's sites, in the structure's order.", "The formation energy is relative to ferromagnetic fcc Ni, fcc Rh and fcc Pt.", "Our list of phases has no other structure of this formula, so none was compared.", "The magnetic orders were compared without spin–orbit coupling, which is strong on Rh, and can change which is lowest.", "r²SCAN can give a metal moments that are too large, or that the real one lacks, and can choose the wrong order."], "structure": {"cell": {"a": 8.685, "b": 3.875, "c": 8.21, "beta": 108.22}, "sites": [["Ni", "2a", 0, 0, 0], ["Rh", "4i", 0.3351, 0, 0.4469], ["Pt", "4i", 0.0012, 0, 0.3297], ["Pt", "4i", 0.3333, 0, 0.1089], ["Pt", "4i", 0.3339, 0, 0.7778]], "relaxed_in": "r²SCAN", "before_relaxation": {"source": "a calculated one from the Alexandria database", "space_group": "C2/m", "cell": {"a": 8.754, "b": 3.914, "c": 8.272, "beta": 108.5}, "sites": [["Ni", "2a", 0, 0, 0], ["Rh", "4i", 0.3349, 0, 0.4468], ["Pt", "4i", 0.0012, 0, 0.3313], ["Pt", "4i", 0.3327, 0, 0.1094], ["Pt", "4i", 0.3353, 0, 0.7795]]}}, "values": {"formation_energy_eV_per_atom": -0.044, "energy_above_hull_meV_per_atom": 17, "cohesive_energy_eV_per_atom": 5.56, "band_gap_eV": 0.0, "states_at_fermi_level_per_eV_per_atom": 1.15, "unenhanced_sommerfeld_coefficient_mJ_per_K2_per_mol_of_atoms": 2.72, "density_g_per_cm3": 18.16, "volume_Å3_per_atom": 14.58, "magnetic_order": "ferromagnetic", "kind_of_order_is_decided_in_this_method": true, "net_moment_μB_per_formula_unit": 4.63, "formation_energy_with_spin_orbit_eV_per_atom": -0.041, "band_gap_with_spin_orbit_eV": 0.0, "states_at_fermi_level_with_spin_orbit_per_eV_per_atom": 1.2, "dimensions_of_bonding": 3, "is_polar": false, "nearest_neighbours_Å": {"Ni–Pt": 2.7, "Pt–Pt": 2.72, "Rh–Pt": 2.72}, "neighbours": {"Ni": "12 Pt at 2.70 to 2.75 Å [cuboctahedron]", "Rh": "9 Pt at 2.72 to 2.77 Å and 3 Rh (1 at 2.72 and 2 at 2.74 Å) [cuboctahedron]", "Pt1": "1 Ni at 2.70 Å, 6 Pt at 2.72 to 2.80 Å and 5 Rh (2 at 2.74 and 3 at 2.76 Å) [cuboctahedron]", "Pt2": "8 Pt at 2.72 to 2.75 Å, 3 Ni (2 at 2.73 and 1 at 2.75 Å) and 1 Rh at 2.77 Å [cuboctahedron]", "Pt3": "7 Pt (3 at 2.72, 3 at 2.75 and 1 at 2.76 Å), 3 Rh (1 at 2.72 and 2 at 2.76 Å) and 2 Ni at 2.74 Å [cuboctahedron]"}, "shortest_distances_of_other_pairs_Å": {"Ni–Ni": 3.88, "Ni–Rh": 3.91}, "lowest_mixture_of_other_formulas": [{"formula": "Ni2Pt7", "space_group": "P-31m", "share_of_atoms": 0.5, "formation_energy_eV_per_atom": -0.093, "structure_is_from": "Alexandria"}, {"formula": "RhPt", "space_group": "I4_1/amd", "share_of_atoms": 0.333, "formation_energy_eV_per_atom": -0.029, "structure_is_from": "Alexandria"}, {"formula": "RhPt2", "space_group": "Immm", "share_of_atoms": 0.167, "formation_energy_eV_per_atom": -0.028, "structure_is_from": "Alexandria"}], "energy_above_that_mixture_meV_per_atom": 17}, "run_times": {"relaxation_and_ground_state": ["The learned potential PET-OMat, first guess at the structure, which DFT may not use (9 atoms): 17 s on 4 vCPUs (AMD EPYC).", "r²SCAN single point, 2 runs (9 atoms): 18 s (320 k-points, light settings) and 20 s (72 k-points, spin-polarised) on 4 vCPUs (AMD EPYC).", "r²SCAN single point, 19 runs (spin-polarised): from 11 s (9 atoms, 320 k-points, light settings) to 74 s (18 atoms, 392 k-points) on 16 vCPUs (AMD EPYC), summing to 11 min.", "r²SCAN relaxation, 5 runs (spin-polarised): from 28 s (9 atoms, 300 k-points, 5 steps) to 87 s (18 atoms, 150 k-points, 5 steps) on 16 vCPUs (AMD EPYC), summing to 4.5 min.", "r²SCAN single point (18 atoms, 192 k-points, spin-polarised, light settings): 74 s on 16 vCPUs (AMD EPYC).", "r²SCAN single point with band energies (9 atoms, 784 k-points, bands at 467 k-points, spin-polarised): 53 s on 16 vCPUs (AMD EPYC).", "r²SCAN single point with density of states (9 atoms, 144 k-points, 1,152-point k-mesh for the density of states, spin-polarised): 26 s on 16 vCPUs (AMD EPYC).", "r²SCAN+SOC single point with density of states (9 atoms, 144 k-points, 1,152-point k-mesh for the density of states): 70 s on 16 vCPUs (AMD EPYC).", "Together these used 5.2 vCPU-hours."]}}